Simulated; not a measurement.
{"formula": "K2AuSb", "space_group": "Cmcm", "property": "lattice thermal conductivity", "of": {"temperature_K": 600}, "method": {"name": "the phonons' Boltzmann equation with three-phonon, four-phonon and isotope scattering, and wave-like tunnelling between branches, on forces from r²SCAN+rVV10", "program": "The DFT code, phono3py 4.13 and FourPhonon 1.3, with our own scripts for the force constants", "known_error": "In our tests near 300 K, some in PBEsol, crystals that were too anharmonic for this method or had imaginary modes came out at 0.3 to 4 times the measured value."}, "notes": ["The crystal is taken as perfectly ordered, and any mixing of its elements on one kind of site, as in a solid solution, would usually lower the conductivity, and greatly if their masses differ widely.", "Wavevectors q are in the reciprocal axes of the conventional cell.", "The values leave out spin–orbit coupling.", "The remaining notes are on the crystal's structure and ground state.", "Without spin–orbit coupling, a narrow gap in r²SCAN+rVV10 of a compound of Sb, Te, Hg or Tl can be too wide as well as too narrow."], "caution": "Some of these results are doubtful; see the notes after them.", "structure": {"cell": {"a": 10.383, "b": 7.841, "c": 6.458}, "sites": [["K", "8g", 0.1701, 0.3329, 0.25], ["Au", "4a", 0, 0, 0], ["Sb", "4c", 0, 0.7308, 0.25]], "relaxed_in": "r²SCAN+rVV10", "starting_structure": "a calculated one from the Materials Project"}, "values": {"conductivity_W_per_m_K": null}, "ground_state": {"method": "r²SCAN+rVV10", "program": "dft", "energy_above_hull_meV_per_atom": 0, "magnetic_order": "none"}, "notes_on_the_results": {"notes": ["The conductivity isn't settled, since in displacements as large as thermal motion's at 600 K the cubic forces are 39.9% of the harmonic ones, and we trust force constants of the lattice at rest only up to 30%. The fitted force constants give no imaginary phonon.", "Its phonons' widths are on average 19.6% of their frequencies, counting none as over 100%, where we trust this perturbation theory only up to 8%. Without four-phonon scattering, whose calculated rates are unsure once they are so high, the mean width would be 8.2%. The solution itself came to 0.33 W/(m K), as a mean over directions. That and the figures below may be far off, and count as no values. In our tests, crystals that were too anharmonic mostly came out at 0.4 to 0.9 times their measured conductivities, but CuI at 4 times. The force constants were fitted to the forces in 140 randomly displaced supercells, with Born charges found by perturbation theory with r²SCAN.", "By direction, the solution came to 0.36 W/(m K) along a, 0.33 along b and 0.30 along c.", "The heat capacity is 1.25 MJ/(m³ K). In displacements as large as classical thermal motion's, the cubic forces are 40% of the harmonic ones. The strongest bonds set that figure, which says little of a loosely held atom. Over all the modes, most of which carry little heat, the phonons' widths are on average 19.6% of their frequencies, and would be 8.2% without four-phonon scattering. Four-phonon collisions make 39% of the scattering of those that carry the heat.", "Half of the heat is carried by phonons below 20 cm⁻¹, and nine tenths below 110, in a spectrum that reaches 191. Half is carried by free paths of over 5.6 nm, in modes that hold 0.73% of the heat capacity. Half is carried by phonons that are faster than 1.3 km/s, and half by those that live longer than 3.9 ps. These medians follow whichever modes still carry the heat, so more scattering can raise them.", "By frequency, in steps of 20 cm⁻¹ from zero, the shares of the heat are 49, 19, 8, 6, 5, 4 and 4%, with 4% above 140. By branch, counted from the lowest at each wavevector, the first 6 carry 21, 31, 15, 0, 1 and 3%, and the other 18 together 28%.", "These are the 8 modes with the largest shares of the heat on this mesh of 1,386 wavevectors, each with its number of equivalent wavevectors, its frequency, speed and lifetime, and their joint share: branch 2 at q = (0, 0, 1/11), ×2, 9 cm⁻¹, 1.9 km/s, 54 ps, 3.7%; branch 2 at q = (0, 1/9, 0), ×2, 9 cm⁻¹, 1.8 km/s, 49 ps, 3.4%; branch 3 at q = (1/7, 0, 0), ×2, 13 cm⁻¹, 2.7 km/s, 23 ps, 3.2%; branch 2 at q = (1/7, 1/9, 1/11), ×8, 14 cm⁻¹, 1.9 km/s, 12 ps, 2.9%; branch 2 at q = (1/7, 1/9, 0), ×4, 11 cm⁻¹, 1.7 km/s, 25 ps, 2.4%; branch 3 at q = (0, 1/9, 0), ×2, 14 cm⁻¹, 2.9 km/s, 14 ps, 2.2%; branch 3 at q = (1/7, 1/9, 0), ×4, 16 cm⁻¹, 2.3 km/s, 9.6 ps, 1.7%; branch 2 at q = (1/7, 0, 0), ×2, 5 cm⁻¹, 1.2 km/s, 64 ps, 1.7%. The modes nearest Γ also stand for the longer waves that the mesh misses, so their shares, and those of the lowest frequencies, depend on the mesh. The four-phonon rates are sampled at random, so the lifetime and share of a mode that is scattered mostly that way can be far off.", "It would be 67% higher without four-phonon scattering, the same with one isotope of each element, and the same by relaxation times. Tunnelling between modes gives 36% of it, or 0.12 W/(m K), which is left out of the shares of the heat above. Our own correction for the longest sound waves, which phono3py's mesh samples poorly, gives 8% of the conductivity. In grains of 100 nm, whose walls scatter every phonon, it is 0.30 W/(m K), or 91% as much. That includes 0.12 W/(m K) of tunnelling, which was calculated again with the walls' scattering added to the modes' widths. Of the heat in those grains, tunnelling aside, half is carried below 24 cm⁻¹ and nine tenths below 119, and the lowest three branches carry 62%. With tunnelling, the conductivity within such a grain is 0.33 W/(m K) along a, 0.29 along b and 0.27 along c. Tunnelling isn't calculated again for the mean values without four-phonon scattering and with one isotope of each element, but is held at 0.12 W/(m K).", "By the fitted force constants, the lowest optical mode at Γ is 35 cm⁻¹, with 83% of its kinetic energy on Au and 15% on Sb; and the lowest mode of the waves that double the cell, at q = (1/2, 1/2, 1/2), is 24 cm⁻¹, with 59% of its kinetic energy on Au and 33% on Sb. Under 40 cm⁻¹ the fit can be off by tens of cm⁻¹, and can hide a weak instability. A mode can be low because its atoms are heavy, so these shares needn't show which atom is held most loosely.", "At 600 K its phonons are strongly damped. Heat then also shifts their frequencies, which is left out, and can change the value by a third or more.", "A separate calculation of its harmonic spectrum, by frozen waves, found no imaginary mode at its own wavevectors."]}, "run_times": {"this_property": ["Drawing of randomly displaced supercells: 1 s on 4 vCPUs (Intel Xeon).", "r²SCAN+rVV10 single point, 122 runs: from 9 s (24 atoms, 12 k-points) to 31 s (40 atoms, 16 k-points) on 16 vCPUs, summing to 30 min.", "r²SCAN+rVV10 single point, 22 runs (24 atoms): from 21 s to 27 s (both of those: 2×2×2 k-mesh) on 4 vCPUs (AMD EPYC), summing to 8.3 min.", "r²SCAN DFPT permittivity and Born charges with their ground state (8 atoms, 105 k-points, further k-points of its own for the field's response): 35 s on 16 vCPUs (Intel Xeon).", "phono3py and FourPhonon, phonon Boltzmann transport with three-phonon scattering and randomly sampled four-phonon processes, after a fit of force constants to given forces (8 atoms, 1,386 three-phonon q-points): 4.5 min on 16 vCPUs (Intel Xeon).", "Together these used 10 vCPU-hours."]}}